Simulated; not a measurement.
{"formula": "Rb2LiCaF6", "space_group": "P4/mmm", "property": "band gap", "method": {"name": "HSE06, without phonons or spin–orbit coupling", "program": "dft", "known_error": "In our tests HSE06 and r²SCAN disagreed on which magnets are half-metals, as on Co₂MnSi and Co₂FeSi, and we have no test of one spin's gap against measurement."}, "notes": ["HSE06 exaggerates a metal's splitting of the spins, and can make a half-metal of one that really has no such gap, or no moments.", "The calculation keeps the crystal's symmetry, so it could miss a gap that needs orbitals or charges to order, or atoms to pair.", "The remaining notes are on the crystal's structure and ground state.", "r²SCAN can give a metal moments that are too large, or that the real one lacks, and can choose the wrong order."], "caution": "The crystal's structure or ground state is in some doubt; see the notes after the results.", "structure": {"cell": {"a": 4.374, "c": 8.26}, "sites": [["Rb", "2g", 0, 0, 0.2318], ["Li", "1c", 0.5, 0.5, 0], ["Ca", "1d", 0.5, 0.5, 0.5], ["F", "2e", 0, 0.5, 0.5], ["F", "2f", 0, 0.5, 0], ["F", "2h", 0.5, 0.5, 0.2264]], "relaxed_in": "r²SCAN", "starting_structure": "a calculated one from the Alexandria database"}, "values": {"band_gap_eV": 0.0, "gap_of_one_spin_eV": 9.33, "sizes_of_the_largest_moments_within_atomic_spheres_μB": {"F": 0.38}}, "ground_state": {"method": "r²SCAN", "program": "dft", "energy_above_hull_meV_per_atom": 74, "band_gap_eV": 0.0, "magnetic_order": "ferromagnetic", "kind_of_order_is_decided_in_this_method": false}, "notes_on_the_results": {"notes": ["It is a half-metal in HSE06: the majority spin has a gap of 9.33 eV, with the Fermi level about 1.1 eV above the gap's lower edge.", "In r²SCAN it is a half-metal too.", "The remaining notes are on the crystal's structure and ground state.", "The magnetic order is undecided, since the lowest states are too close to rank with confidence.", "The crystal's carriers and moments are those of holes in its anions' p bands. A functional without exact exchange spreads such holes too far, and so can a hybrid on the same symmetric structure. A real crystal would probably trap them, on single anions or in bonds between two, and not be a magnetic metal."]}, "run_times": {"this_property": ["HSE06 single point with band energies (10 atoms, 108 k-points, bands at 5 k-points, spin-polarised): 18 s on 16 vCPUs (AMD EPYC)."]}}